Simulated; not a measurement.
{"formula": "LaRh2GeN", "space_group": "Cmcm", "property": "orbital make-up of the electronic states", "method": {"name": "r²SCAN, with Löwdin's projections of the states", "program": "our DFT code", "known_error": "In our tests on 61 crystals, our DFT code and VASP agreed within 0.05 eV on a centre and 1 point on a share nine times in ten, but another choice of orbitals often changes a share by 10 to 60% of itself, and typically moves a centre by 0.1 eV, or by 0.3 for an early metal's d and 0.7 for a metal's p."}, "notes": ["Our DFT code projects the states on free atoms' orbitals, made orthogonal by Löwdin's method, and our own script averages over energy, so counts and shares are approximate.", "A shell's centre is the mean energy of the middle 80% of its filled states, over all its element's atoms, and its marks are the means around their 10% and 90% points. Its count includes its share of the bonds, so a formally empty shell has one too.", "What a shell has below the lowest energy that is counted, as in the 2s bands of N, O and F, is left out, so its count can be short.", "Energies are from the Fermi level, and states are counted down to −12 eV, or −17 for Ge 4s. A shell may have gaps between its marks, so its centre is a mean and needn't be a level. Weight in a distant band can pull a mark far out, and the centre too.", "Densities of states are of both spins, and are converged to about 5%, except beside narrow peaks and in dips. Those at the Fermi level are averaged over about 0.1 eV, so beside a steep edge they take in its tail.", "The rest of the states lies in shells that aren't named, such as most elements' outer s, or in no orbital, as between the atoms. Most metals' empty p shells aren't projected on, so their neighbours' counts and shares take in part of that weight.", "The d shell of La is wide enough to take in part of the neighbours' states, so its weight in the filled states and at the Fermi level can be too high.", "The f shell of La is empty in the free atom, so its count is mixed in from other states, and its weight in the filled states and at the Fermi level depends much on the projection."], "structure": {"cell": {"a": 3.73, "b": 12.014, "c": 7.248}, "sites": [["La", "4c", 0, 0.4633, 0.25], ["Rh", "8f", 0, 0.1648, 0.0479], ["Ge", "4c", 0, 0.7314, 0.25], ["N", "4a", 0, 0, 0]], "relaxed_in": "r²SCAN", "starting_structure": "a calculated one from the Alexandria database"}, "values": {"filled_shells": {"La 5d": {"electrons_per_atom": 1.8, "centre_eV": -2.91, "lower_mark_eV": -6.3, "upper_mark_eV": -0.6}, "La 4f": {"electrons_per_atom": 0.2, "centre_eV": -2.04, "lower_mark_eV": -5.1, "upper_mark_eV": -0.2}, "Rh 4d": {"electrons_per_atom": 8.1, "centre_eV": -2.82, "lower_mark_eV": -5.2, "upper_mark_eV": -0.8}, "Ge 4s": {"electrons_per_atom": 1.4, "centre_eV": -9.52, "lower_mark_eV": -10.2, "upper_mark_eV": -5.2}, "Ge 4p": {"electrons_per_atom": 2.6, "centre_eV": -3.88, "lower_mark_eV": -5.4, "upper_mark_eV": -1.4}, "N 2p": {"electrons_per_atom": 3.9, "centre_eV": -4.02, "lower_mark_eV": -5.8, "upper_mark_eV": -0.8}}, "states_at_the_fermi_level_per_eV_per_atom": 0.71, "mean_states_per_eV_per_atom_in_ranges_from_the_fermi_level": {"−1.5 to 0 eV": 0.77, "−0.3 to 0 eV": 0.73, "0 to 0.3 eV": 0.71, "0 to 1.5 eV": 0.45}, "shares_at_the_fermi_level_percent": {"Rh 4d": 59, "N 2p": 17, "La 5d": 8, "Ge 4p": 6, "La 4f": 4, "Ge 4s": 2, "the rest": 4}, "states_at_the_fermi_level_per_eV_per_atom_of_its_element": {"La 5d": 0.29, "La 4f": 0.13, "Rh 4d": 1.04, "Ge 4s": 0.059, "Ge 4p": 0.22, "N 2p": 0.61}}, "ground_state": {"method": "r²SCAN", "program": "our DFT code", "energy_above_hull_meV_per_atom": 74, "magnetic_order": "none"}, "notes_on_the_results": {"notes": ["Within 1.5 eV of the Fermi level the density of states, per eV and atom and averaged over about 0.1 eV, is highest (1.09) at −1.30 eV. Within 1.5 eV of the Fermi level it is lowest (0.29) at +0.80 eV."]}, "run_times": {"this_property": ["Our DFT code, r²SCAN single point with density of states (10 atoms, 500 k-points, 2,916-point k-mesh for the density of states): 34 s on 16 vCPUs (AMD EPYC)."]}}